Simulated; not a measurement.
{"formula": "C6H4Cl2CuN2S", "space_group": "P2_1/m", "property": "surface energy and band edges", "of": {"face": "(0 1 0)", "terminations": ["Cl, with Cu at 0.75 Å beneath it as cut", "H, with C at 1.08 Å beneath it as cut"]}, "method": {"name": "r²SCAN+rVV10 on a slab, with HSE06 for the band edges that are marked so", "program": "dft", "known_error": "Magnets with a gap are untested, and on ten faces of other crystals ionisation energies were on average 0.8 eV too low in r²SCAN and 0.4 eV off in HSE06, and up to 1.7 and 1.1 too low."}, "notes": ["The slab was started in the crystal's magnetic order, and no other was tried at the face.", "The band edges are the crystal's own, and leave out the face's states in the gap, which either side may hold.", "Layers, chains or molecules can stay where the learned potential left them, with forces under the limit, so the outer atoms' moves are unsure.", "The moments are sizes, for each element's outermost atoms, however deep those lie. Each is within a sphere whose radius is about 0.4 of its atom's shortest bond, so a change in that bond at the face changes the value by that alone.", "The cut isn't flat, but goes round some atoms.", "The cut breaks 3.2 Cu–N (2.03 Å) bonds per nm², for the two new faces together.", "The slab's two sides differ, so its energy and stress are their means, and any pair of numbers is in the order of the terminations.", "The slab's atoms weren't shaken in DFT, so any distortion that orders the orbitals at the face may have been missed. In our tests with a U on six faces whose ions have a choice of orbitals, shaking lowered two surface energies, by 12 and 23%.", "The slab is bare and stoichiometric. A learned potential (PET-OMat) chose its cut and starting positions, from which r²SCAN+rVV10 relaxed it, with its middle held. A reconstruction may have been missed.", "The remaining notes are on the crystal's structure and ground state.", "r²SCAN binds monovalent Cu in halides too weakly against divalent Cu and the metal, by 0.3 to 0.5 eV for each Cu atom in our tests against measurement. So it makes the real CuCl, CuBr and CuI unstable, and halides with less Cu too stable.", "Without a U, the gap in r²SCAN+rVV10 of a compound with moments on an open d shell can be several times too narrow.", "r²SCAN+rVV10 can choose the wrong magnetic order, or give one to a crystal that really has none."], "values": {"mean_surface_energy_J_per_m2": 0.26, "ionisation_energy_eV": [6.84, 5.51], "electron_affinity_eV": [5.62, 4.29], "ionisation_energy_hse06_eV": [7.32, 5.91], "electron_affinity_hse06_eV": [4.82, 3.41], "empty_surface_states_below_conduction_bottom_eV": 0.68, "mean_tensile_surface_stress_averaged_over_directions_N_per_m": 0.7, "outer_atoms_move_out_from_slab_middle_A": [{"Cl": 0.28}, {"H": 0.0}], "moment_within_spheres_of_topmost_atoms_μB": [{"Cu": 0.57}, {"Cu": 0.62}], "their_moment_within_spheres_in_the_crystal_μB": [{"Cu": 0.61}, {"Cu": 0.61}]}, "structure": {"cell": {"a": 3.681, "b": 12.391, "c": 8.694, "beta": 98.87}, "sites": [["Cu", "2a", 0, 0, 0], ["C", "4f", 0.0033, 0.1342, 0.6321], ["C", "4f", 0.0316, 0.692, 0.2315], ["C", "4f", 0.0471, 0.1928, 0.5026], ["N", "4f", 0.0638, 0.6516, 0.0898], ["H", "4f", -0.0015, 0.0471, 0.6329], ["H", "4f", 0.083, 0.1511, 0.3965], ["S", "2e", 0.9037, 0.25, 0.0304], ["Cl", "4f", 0.4642, 0.0607, 0.1831]], "relaxed_in": "r²SCAN+rVV10", "starting_structure": "a measured one from the Crystallography Open Database", "slab": {"atoms": 64, "thickness_A": 24.8, "surface_cell": {"a": 3.68, "b": 8.69, "gamma": 98.9}}}, "ground_state": {"method": "r²SCAN+rVV10", "program": "dft", "energy_above_hull_meV_per_atom": 264, "magnetic_order": "antiferromagnetic"}, "run_times": {"this_property": ["The learned potential PET-OMat, first guess at the structure, which DFT may not use (32 atoms): 10 s on 4 vCPUs (AMD EPYC).", "The learned potential PET-OMat, screening and relaxations of candidate slabs, 4 runs: from 2.2 min (at most 96 atoms, 1 face) to 14 min (at most 200 atoms, 9 faces) on 16 vCPUs, summing to 24 min.", "r²SCAN+rVV10 relaxation in a fixed cell, 6 runs (spin-polarised, cell with vacuum): from 40 s (32 atoms, 10 k-points, 9 steps) to 4.1 min (192 atoms, 4 k-points, 5 steps) on 16 vCPUs (Intel Xeon), summing to 15 min.", "r²SCAN+rVV10 single point, 14 runs (spin-polarised): from 13 s (32 atoms, 42 k-points) to 3.7 min (192 atoms, 6 k-points, cell with vacuum) on 16 vCPUs (Intel Xeon), summing to 14 min.", "r²SCAN+rVV10 single point with band energies, 4 runs (spin-polarised): from 16 s (32 atoms, 20 k-points, bands at 1 k-point) to 5.5 min (192 atoms, 6 k-points, bands at 17 k-points, cell with vacuum) on 16 vCPUs (Intel Xeon), summing to 11 min.", "HSE06 single point with band energies (32 atoms, 20 k-points, bands at 4 k-points, spin-polarised): 88 s on 16 vCPUs (AMD EPYC).", "HSE06 single point, 3 runs (spin-polarised, cell with vacuum): from 93 s (32 atoms, 10 k-points) to 4.9 min (64 atoms, 4 k-points) on 16 vCPUs (Intel Xeon), summing to 11 min.", "Together these used 21 vCPU-hours.", "These runs were for 3 cuts of its faces together."]}}